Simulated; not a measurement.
{"formula": "ZrV0.5Mn0.5P", "space_group": "Pnma", "property": "random alloy", "of": {"alloy": "ZrV1-xMnxP", "x": 0.5}, "method": {"name": "r²SCAN on a special quasirandom cell of 60 atoms, at 0 K and without the entropy of mixing", "program": "The DFT code, and icet 4.0 for the arrangement", "known_error": "We have no test on such alloys, and in our tests on eight alloys of two metals, the mixing energy missed the measured or fitted one by 17 meV per atom on average, and by 48 in Cu–Au."}, "notes": ["The cell's spins were started in the ferromagnetic order that was found for ZrMnP. No other start was tried, so a lower state may exist, and a real alloy's spins may be disordered. The mixing energy is taken from each end member's own lowest state, which for ZrVP has no moments.", "In our tests on metals, r²SCAN made strong magnets' moments 14% too large on average, and gave moments to many that have no magnetic order, which can also shift a mixing energy.", "Without a U, r²SCAN's gap in a compound with moments on an open d shell can be several times too narrow, or missing."], "caution": "Some of these results are doubtful; see the notes after them.", "structure": {"cell": {"a": 6.542, "b": 3.588, "c": 7.783}, "sites": [["Zr", "4c", 0.0367, 0.25, 0.1716], [{"V": 0.5, "Mn": 0.5}, "4c", 0.1328, 0.25, 0.5583], ["P", "4c", 0.2642, 0.25, 0.8671]], "relaxed_in": "r²SCAN", "starting_structure": "one between the relaxed ZrVP and ZrMnP, both begun in the structure of ZrVP, which is a calculated one from the Materials Project"}, "values": {"mixing_energy_meV_per_atom": 23.3, "interaction_parameter_eV_per_shared_site": 0.279, "formation_energy_eV_per_atom": -1.134, "net_spin_moment_μB_per_atom": 0.4, "mean_sizes_of_spin_moments_in_atomic_spheres_μB": {"Zr": 0.07, "Mn": 2.85, "V": 0.32}, "density_g_per_cm3": 6.37, "volume_Å3_per_atom": 15.22, "volume_above_vegards_law_percent": 1.2}, "ground_state": {"method": "r²SCAN", "program": "dft", "energy_above_hull_meV_per_atom": 23}, "notes_on_the_results": {"notes": ["Those differ slightly, which adds to the error of any difference between the runs, and can by itself fail a check.", "The mixing energy takes the end members on the cell's own k-points, and would be 23.2 meV per atom with them on their usual meshes. In our tests on small cells of metals, the k-points left errors of up to 4 meV per atom in the mixing energy.", "Of its spins, 5 of the 7 on V ended against the net moment, and none had turned over.", "The structure is the supercell's average, in ZrVP's symmetry, and the atoms lie up to 0.12 Å from its sites. A learned potential took the relaxation's first steps, and DFT finished it.", "The formation energy is relative to ω-Zr (lower in r²SCAN than its usual form), antiferromagnetic δ-Mn (lower in r²SCAN than its usual form), bcc V and black P (measured enthalpies usually start from red P or else from white P, which lies higher)."]}, "run_times": {"this_property": ["The learned potential PET-OMat, first guess at the structure, which DFT may not use, 2 runs (12 atoms): 7 to 8 s each on 4 vCPUs (AMD EPYC).", "r²SCAN single point, 11 runs (12 atoms): from 6 s (180 k-points, light settings) to 47 s (168 k-points, spin-polarised, light settings) on 4 vCPUs, summing to 3.6 min.", "r²SCAN single point, 11 runs (spin-polarised): from 9 s (12 atoms, 168 k-points, light settings) to 58 s (12 atoms, 480 k-points) on 16 vCPUs, summing to 4.2 min.", "r²SCAN relaxation (12 atoms, 216 k-points, 5 steps): 14 s on 16 vCPUs (AMD EPYC).", "r²SCAN single point with band energies (12 atoms, 270 k-points, bands at 226 k-points): 10 s on 16 vCPUs (AMD EPYC).", "r²SCAN single point, 10 runs (12 atoms): from 10 s (168 k-points, light settings) to 28 s (168 k-points, spin-polarised, light settings) on 4 vCPUs (AMD EPYC), summing to 3.2 min.", "r²SCAN single point, 16 runs: from 8 s (12 atoms, 168 k-points, spin-polarised, light settings) to 7.7 min (60 atoms, 120 k-points, spin-polarised) on 16 vCPUs (AMD EPYC), summing to 12 min.", "r²SCAN relaxation, 4 runs (spin-polarised): from 20 s (12 atoms, 224 k-points, 5 steps) to 7.2 min (60 atoms, 48 k-points, 5 steps) on 16 vCPUs (AMD EPYC), summing to 8.3 min.", "r²SCAN single point, 2 runs (12 atoms, spin-polarised, light settings): 52 s (168 k-points) and 59 s (180 k-points) on 4 vCPUs (AMD EPYC).", "r²SCAN single point with band energies, 5 runs (12 atoms, 500 k-points, spin-polarised): from 15 s (bands at 25 k-points) to 35 s (bands at 346 k-points) on 16 vCPUs (AMD EPYC), summing to 2.1 min.", "The learned potential PET-OMat, relaxations of the shaken end members, with the choice of their supercell (60 atoms): 16 s on 4 vCPUs (AMD EPYC).", "icet and the learned potential PET-OMat, search for a special quasirandom structure, and its relaxation to start DFT from (60 atoms): 22 s on 4 vCPUs (AMD EPYC).", "Together these used 7.9 vCPU-hours.", "Its runs, timed or not, include those on its pure end members."]}}